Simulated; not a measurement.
{"formula": "GaAlO3", "space_group": "C2/m", "property": "point defect", "of": {"defect": "O vacancy", "site": ["O", "4i", 0.4988, 0, 0.2409]}, "method": {"name": "DD-RSH-CAM supercell at one k-point, with the atoms relaxed from where r²SCAN left them after a search in PBEsol, and corrected for its size, with r²SCAN's changes of energy in a larger supercell of 190 atoms", "program": "VASP 6.6.1, with our DFT code for the band gap and the permittivities, and pydefect 0.10.1 for the correction", "known_error": "Seven anion vacancies' levels were 0.2 eV from measured ones on average; those tests had no larger supercell and no relaxation in the hybrid."}, "notes": ["An element's sites are numbered in the order in which the structure lists them.", "In our tests on nine oxides of Zn, Cd or main-group metals, DD-RSH-CAM's gap was always wider than the measured one, by 0.7 eV on average. So this gap may be too wide, and levels may lie nearer one edge or both than is given.", "The remaining notes are on the crystal's structure and ground state.", "The gap in r²SCAN is typically 20 to 30% too narrow, by our tests."], "caution": "Some of these results are doubtful; see the notes after them.", "values": {"host_band_gap_eV": 7.01, "stable_charges": [2, 0], "further_charges_may_be_stable": true, "transition_levels": [{"charges": "+2/0", "above_valence_band_eV": 3.33, "below_conduction_band_eV": 3.69}]}, "structure": {"cell": {"a": 12.003, "b": 2.954, "c": 5.724, "beta": 104.26}, "sites": [["Ga", "4i", 0.0915, 0, 0.2969], ["Al", "4i", 0.3399, 0, 0.1816], ["O", "4i", 0.1651, 0, 0.6174], ["O", "4i", 0.1751, 0, 0.0611], ["O", "4i", 0.4988, 0, 0.2409]], "relaxed_in": "r²SCAN", "starting_structure": "an ordered model of a disordered alloy, made by putting other elements into a structure from the Materials Project or the Crystallography Open Database and relaxing it with the learned potential PET-OMat"}, "ground_state": {"method": "r²SCAN", "program": "our DFT code", "energy_above_hull_meV_per_atom": 2, "magnetic_order": "none"}, "notes_on_the_results": {"notes": ["Charges from +2 to 0 were calculated, in a supercell of 100 atoms whose images lie 10.3 Å apart. There, at one mean-value k-point, away from Γ, VASP relaxed 23 defect structures with PBEsol, and then, with r²SCAN, the best at each charge that the defect held. A relaxation stops, often at its first step in the second functional, once it is predicted to gain under 4 meV more in the first or 8 meV in the second, and that gain is counted. One that runs out of steps may have up to 50 meV left. The size correction (after Kumagai and Oba) uses a static permittivity of 8.4 to 11.1 by axis. Each of three sites of O had its own search through the charges. The numbers here are for the site O3, on which the defect costs least in r²SCAN, to within 0.1 eV, in mid-gap.", "VASP then relaxed the perfect cell and three of the defect's structures in DD-RSH-CAM, on the same lattice. The perfect cell's atoms moved by up to 0.04 Å, which gained 0.17 eV, and the defect's structures were given the same moves beforehand. The valence-band top is the perfect cell's highest level, moved by r²SCAN's step from its k-point to the true top. The gap of 7.01 eV is DD-RSH-CAM's by our DFT code on r²SCAN's structure, plus the 0.06 eV by which relaxing widened it at the cell's k-point. DD-RSH-CAM's share of exact exchange falls from 100% at short range to 30% at long range, which is the inverse of the crystal's electronic permittivity, and is half way between at 0.3 Å.", "With r²SCAN, VASP also relaxed the states that are stable or nearly so in a larger supercell, of 190 atoms whose images lie 13.1 Å apart, and corrected them likewise. That changed their energies by 0.00 eV at +2, −0.06 eV at +1 and −0.01 eV at 0. DD-RSH-CAM wasn't run in that cell, and its energies at those charges are given the same changes.", "As the Fermi level rises through the gap, the defect's charge seems to go from +2 to 0. (+2/0) lies 3.33 eV above the valence-band top and 3.69 eV below the conduction-band bottom. It takes more than one electron at once (negative U), and there the charge +1 lies 0.20 eV higher. No negative state was found to be stable in the gap.", "Counting from the valence-band top, the study from r²SCAN's energies, in HSE06's gap of 5.1 eV, has (+2/0) at 1.89 eV. That puts (+2/0) 3.25 eV below HSE06's conduction-band bottom.", "At a charge of +2, its 2 nearest Ga (at first 1.82 Å away) move about 0.75 Å outwards, and its nearest Al (at first 1.86 Å away) moves about 0.25 Å outwards. At a charge of 0, its 2 nearest Ga (at first 1.82 Å away) move about 0.2 Å inwards, and its nearest Al (at first 1.86 Å away) moves about 0.2 Å outwards.", "The defect's own relaxation in DD-RSH-CAM gained 0.03 eV at +2, 0.03 eV at +1 and 0.02 eV at 0.", "The following capture's numbers are only for information, and aren't settled, since one of its two states isn't counted as stable. At a charge of +1 the defect can capture a hole from the valence-band top, which frees 3.52 eV. The atoms then move, by 8.8 amu^½ Å in mass-weighted distance, and give 2.41 eV to phonons, so the emission peaks at 1.11 eV. Of that relaxation, 0.58 eV is the correction for the cell's size, mostly for the ions' polarisation beyond it. The motion and its forces are only those within the cell. By the forces that set off that motion, the phonons' mean energy is 45 meV, and so the Huang–Rhys factor is 54. That makes the band 0.78 eV wide at half its height in the cold, and 0.93 eV at 300 K. The two states' parabolas cross 0.13 eV up, which is the classical barrier to capture without light. Any error in DD-RSH-CAM's gap passes into these energies. This capture is at the level (+2/+1), 3.52 eV above the valence-band top and 3.49 eV below the conduction-band bottom. That isn't among the levels above, since the state at a charge of +1 misses being stable by 0.20 eV where it comes nearest. In that state, with one unpaired electron and 49% of the atoms' spin on two Ga, its 2 nearest Ga (at first 1.82 Å away) move about 0.05 Å outwards, and its nearest Al (at first 1.86 Å away) moves about 0.25 Å outwards.", "No run was made at a negative charge, since the search stops where PBEsol shows no level of the defect's own for more electrons, so such a state isn't ruled out.", "The levels on the other sites are only for information, and are from r²SCAN's energies in the first supercell, counted from HSE06's valence-band top. On O1 it costs 0.63 eV more in mid-gap, and has (+2/0) at 2.81 eV. On O2 it costs 0.82 eV more in mid-gap, and has (+2/0) at 2.89 eV. Another site is within 0.1 eV of the cheapest somewhere in the gap, and its donor and deepest levels may differ from the reported site's by over 0.25 eV, so the real crystal may have both sites' levels.", "The study in r²SCAN has these doubts, which the hybrid hasn't tested. A separate search, for the crystal's doping limits, found this defect lower in the first supercell, with a formation energy at the valence-band top of −3.51 eV at a charge of +2, though perhaps on another site. So a stable charge or a level may be missing or wrong here."]}, "run_times": {"this_property": ["Our DFT code, r²SCAN DFPT permittivity and Born charges with their ground state (10 atoms, 96 k-points, further k-points of its own for the field's response): 9 s on 16 vCPUs (AMD EPYC).", "Our DFT code, RPA@r²SCAN dielectric matrix at one q-point with its ground state (10 atoms, 6 k-points, 883 empty bands, 150 eV screening cutoff): 12 s on 4 vCPUs (AMD EPYC).", "Our DFT code, DD-RSH-CAM single point (10 atoms, 80 k-points): 31 s on 16 vCPUs (AMD EPYC).", "Our DFT code, DD-RSH-CAM's screened stand-in single point with band energies (10 atoms, 80 k-points, bands at 3 k-points): 37 s on 16 vCPUs (AMD EPYC).", "Our DFT code, r²SCAN single point (10 atoms, 96 k-points): 6 s on 4 vCPUs (AMD EPYC).", "Our DFT code, HSE06 single point with band energies (10 atoms, 80 k-points, bands at 3 k-points): 32 s on 16 vCPUs (AMD EPYC).", "Our DFT code, r²SCAN single point with band energies (10 atoms, 200 k-points, bands at 4 k-points): 9 s on 4 vCPUs (AMD EPYC).", "Our DFT code, r²SCAN DFPT Γ-point phonons, permittivity and Born charges with their ground state (10 atoms, 96 k-points, further k-points of its own for the field's response): 14 s on 16 vCPUs (AMD EPYC).", "pydefect, finite-size charge corrections, 24 runs: 2 to 4 s each on 4 vCPUs (AMD EPYC), summing to 54 s.", "Its runs, timed or not, include those on the perfect crystal, and the semilocal search for the defect's structures."]}}